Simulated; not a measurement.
{"formula": "Na2AcTcN4", "space_group": "Pmn2_1", "property": "Bader charges", "method": {"name": "r²SCAN, with Bader's analysis of the density", "program": "our DFT code", "known_error": "In our tests on over 100 crystals, our DFT code's and VASP's mean charges of an element differed by 0.01 e in the median, and by about 0.3 e at most, in perchlorates, where our DFT code's match a calculation with all the electrons."}, "notes": ["Sites are numbered by element in the order of the structure's list, and are given only where an element's atoms differ by 0.05 e or more.", "A Bader charge is not an oxidation state: in a salt it's usually smaller, and in an alloy it also counts how the atoms share the space.", "Our own script averages the atoms' charges, and gives any maximum of the density on a bond between two like atoms of a non-metal or metalloid to those atoms.", "The values leave out spin–orbit coupling.", "The remaining notes are on the crystal's structure and ground state.", "The gap in r²SCAN is typically 20 to 30% too narrow, by our tests."], "structure": {"cell": {"a": 7.191, "b": 6.756, "c": 5.727}, "sites": [["Na", "4b", 0.2392, 0.1395, 0], ["Ac", "2a", 0, 0.3901, 0.4909], ["Tc", "2a", 0, 0.6894, 0.0172], ["N", "2a", 0, 0.4217, 0.9733], ["N", "2a", 0, 0.7189, 0.3275], ["N", "4b", 0.2093, 0.7986, 0.9005]], "relaxed_in": "r²SCAN", "starting_structure": "a calculated one from the Alexandria database"}, "values": {"mean_charges_e": {"Na": 0.85, "Ac": 2.1, "Tc": 1.95, "N": -1.44}, "charges_of_unlike_sites_e": {"N1": -1.45, "N2": -1.4, "N3": -1.45}, "mean_basin_volumes_Å3": {"Na": 9.3, "Ac": 26.3, "Tc": 12.4, "N": 20.4}}, "ground_state": {"method": "r²SCAN", "program": "our DFT code", "energy_above_hull_meV_per_atom": 5, "magnetic_order": "none"}, "run_times": {"this_property": ["Our DFT code, r²SCAN single point with Bader charges (16 atoms, 160 k-points): 78 s on 4 vCPUs (Intel Xeon)."]}}